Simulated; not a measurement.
{"formula": "ScIn5", "space_group": "Cmmm", "property": "plasma frequency and Fermi velocity", "method": {"name": "r²SCAN", "program": "The DFT code and BoltzTraP2 26.3.1", "known_error": "In our tests on 28 metals, its plasma frequencies missed the measured ones by 13% in the median and were mostly too high, most of all in the magnets Fe and FeSn, at 1.7 and 2.6 times the measured."}, "notes": ["BoltzTraP2 interpolated the bands from 1616 irreducible k-points. The sums over the Fermi surface are at 300 K, without spin–orbit coupling. The plasma frequency is Drude's, unscreened. All electrons are taken to have one mean free path λ, which isn't calculated. Correlations that make electrons heavier are left out."], "values": {"plasma_frequency_eV": 5.87, "rms_fermi_velocity_1e5_m_per_s": 7.75, "resistivity_times_mean_free_path_1e-16_ohm_m2": 12.0, "lowest_plasma_frequency_eV": 5.56, "highest_plasma_frequency_eV": 6.25, "resistivity_times_mean_free_path_along_best_axis_1e-16_ohm_m2": 11.1, "resistivity_times_mean_free_path_along_worst_axis_1e-16_ohm_m2": 12.9}, "structure": {"cell": {"a": 4.445, "b": 14.652, "c": 4.412}, "sites": [["Sc", "2a", 0, 0, 0], ["In", "2c", 0.5, 0, 0.5], ["In", "4i", 0, 0.345, 0], ["In", "4j", 0, 0.1667, 0.5]], "relaxed_in": "r²SCAN", "starting_structure": "a calculated one from the Alexandria database"}, "ground_state": {"method": "r²SCAN", "program": "dft", "energy_above_hull_meV_per_atom": 82, "magnetic_order": "none"}, "notes_on_the_results": {"notes": ["The plasma frequency is 6.25 eV along a, 5.77 along c and 5.56 along b, with a root mean square of 5.87. On their own k-mesh, these sums have 0.53 states per eV and atom at the Fermi level.", "The resistivity times λ is 11.1 × 10⁻¹⁶ Ω m² along a, 12.2 along c and 12.9 along b, with a harmonic mean of 12.0."]}, "run_times": {"this_property": ["r²SCAN single point with band energies (6 atoms, 336 k-points, bands at 102 k-points): 22 s on 4 vCPUs (Intel Xeon).", "r²SCAN single point with band energies, 6 runs (6 atoms, 336 k-points): from 7 s (bands at 320 k-points) to 39 s (bands at 1,616 k-points) on 16 vCPUs, summing to 80 s.", "BoltzTraP2, band interpolation and Boltzmann transport, 4 runs (6 atoms, 6 bands): from 11 s (102 irreducible k-points) to 27 s (1,616 irreducible k-points) on 4 vCPUs (AMD EPYC), summing to 68 s.", "Together these used 27 vCPU-minutes."]}}